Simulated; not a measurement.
{"defect": "a vacancy of Ga", "passivant": "3 H", "place": "3.2 Å into the Al₀.₂₅Ga₀.₇₅N from interface 1, the metal face, (0001), of Al₀.₂₅Ga₀.₇₅N under SiO₂", "stack": "SiO₂ on the polar faces of Al₀.₂₅Ga₀.₇₅N", "series": ["H at one Ga vacancy (at Ga118, a vacancy of Ga) in a stack of SiO₂ on the polar faces of Al₀.₂₅Ga₀.₇₅N, by the number of passivating atoms"], "model": "The clean cell has 266 atoms and is 11.5 × 11.5 Å in the plane. It repeats 12 Å of Al₀.₂₅Ga₀.₇₅N and 13 Å of amorphous SiO₂, with no vacuum. In the plane the Al₀.₂₅Ga₀.₇₅N has r²SCAN's lattice constant of GaN (a = 3.184 Å). About a quarter of each plane's cations are Al, at random, but its band edges are an ordered alloy's. The film is one small, fully bonded network of about 2.3 g/cm³, which stands in for the glass. Interface 1 has nine Ga–O and three Al–O bonds to the film. Interface 2 has seven N–Si and four N–Ga bonds to the film, with four Ga atoms in the film beside it. Both faces' bonding was chosen by counting electrons, to fill every bond and to offset the crystal's polarisation. The cell has one threefold Al atom and three threefold O atoms. The cell began with the bonds of a model of SiO₂ on the polar faces of GaN. That is one of 48 networks that were annealed by switching bonds under a model of springs, with six H atoms on chosen sorts of site. The learned potential PET-MAD relaxed the lowest, and r²SCAN chose among eight for a low energy, a clean gap, a small field in the channel and a usual density. The cell was aged until 47 anneals and pushes with PET-MAD proposed nothing that r²SCAN put 0.01 eV lower. r²SCAN then relaxed its atoms and its period. A real interface has many local structures, and this is only one.", "method": "Plane-wave PAW DFT in our DFT code, with waves that fade out about a cutoff of 510 eV and end at 561, the one k-point (¼, ¼, ¼) and 0.01 eV of Gaussian smearing. The meta-GGA r²SCAN and the screened hybrid HSE06 each relaxed all the atoms, at a fixed lattice. The learned potential PET-MAD, which knows no charge, relaxed 128 starts of the bare defect and 62 with the passivant, and proposed their forms. Rough neutral single points, and then the relaxed states' orbitals, suggested which charges could be stable with the Fermi level between about -0.2 and 4.0 eV on HSE06's scale below. No charge past ±4 was tried, nor past ±2 in a cell that differs from the clean one only by an O atom or an added H. r²SCAN relaxed the likeliest forms, and any that were built by rule, with the charge +4, +3, +2, +1, 0, −1, −2 or −3 when bare and +4, +3, +2, +1 or 0 with the passivant. In each charge that the bare defect or the passivated one held, it also relaxed any new form among the lowest two that another learned potential found from those forms and 32 or more distortions. For the bare and the passivated defect that search had two rounds, whose starts and forms are counted together, repeats included. The second had more and other distortions, and handed up to twice as many forms to r²SCAN. In the end, in the model of the images, one Gaussian and its dipole were replaced, unless that gave a lower energy, by three Gaussian charges of either sign, at the defect's centre and 4 Å above and below it, which add up to its own and are fitted to the far atoms' potential. The forms were then ranked again. HSE06 relaxed the lowest of them, and further starts. Each charge's lowest state was then solved again with a free spin and a search for lower electronic states. A charge counts only if it stays at the defect, and its periodic images are removed by this study's own solution of Komsa and Pasquarello's model for layered dielectrics. The single points are only of the charges that HSE06 holds. So small a cell can't show a shallow level. A layer's band edges are calculated apart, in the same functional on a k-mesh, and lined up by the potential at its inner atoms. They are the bulk material's, and lack a thin layer's confinement, though a monolayer's are those of the lone sheet. A crystal's have r²SCAN's shift from spin–orbit coupling, which nothing else has, and a glass's lie in the tails of its bands. No energy has vibrations or temperature.", "known_errors": "Against 10 measured activation energies of H₂'s reaction with dangling bonds and of the H's loss, with zero-point terms, HSE06 was 0.35 eV off on average (16% of their size). That missed our marks, but beat predicting no change between like cases. The others' mean misses were: HISS 0.36 eV (17%), r²SCAN 0.39 eV (18%). At the Si and Ge of a channel, its barriers counted from H₂ in the gas were on average 0.33 eV too low (21%), and its energies to free an H atom 0.48 eV too high (18%). Some of the measured barriers count from H₂ dissolved in the oxide, which could move that first error by 0.1 eV (6%) either way. Those are all in Si, SiGe, SiC or SiO₂, and no other material's, passivant's or step's energy was checked. r²SCAN's anharmonic X–H stretches were on average 2.6% from 12 measured ones, some of them on free surfaces. That failed our check, as it did no better between like cases than predicting no change. Against 10 measured levels of dangling bonds at Si and SiC under SiO₂, HSE06 was 0.58 eV off on average (28% of the gap). That failed our check, as it did no better between like cases than predicting no change. On Si its +1/0 levels were on average 0.31 eV too low (28%), and its 0/−1 levels 0.13 eV too high (12%). On SiC those of a C adatom over a second-layer C, which may not be the measured centre, were 2.01 eV too high (62%). On the hollow site, which was tried afterwards, its +1/0 level was 0.43 eV too low (13%), and its 0/−1 level 0.92 eV too high (28%). Against 46 measured levels of main-group defects in bulk crystals, placed in the middle of such stacks' channels, HSE06 gave a value for 43, and was 0.13 eV off on average (7% of the gap). That missed our marks, but beat predicting no change between like cases. Against 24 measured levels of transition metals placed likewise, HSE06 was 0.18 eV off on average (13% of the gap). That passed our check. Against 9 measured levels in insulators, which are less surely assigned, HSE06 gave a value for 7, and was 0.54 eV off on average (8% of the insulator's calculated gap), mostly too low. That missed our marks, but beat predicting no change between like cases. Against 36 measured valence offsets at insulators, HSE06 was 0.73 eV off on average (36% of their size), mostly too low. That missed our marks, but beat predicting no change between like cases. HSE06's isotropic hyperfine couplings were a median of 22% from 9 measured ones. That missed our marks, but beat predicting no change between like cases. This stack's HSE06 barrier for holes from Al₀.₂₅Ga₀.₇₅N into amorphous SiO₂, at its (0001) face, is 2.27 eV (70%) under one laboratory's measurement. A 4×4 k-mesh moved r²SCAN's formation energies of seven defects by up to 0.03 eV (about 1%) in a stack on Si that is 12 Å wide, and a Si vacancy's by 0.18 eV (about 5%) in one of 11 Å. The search for forms had one round unless the method says two, and it can miss a lower one, above all in a glass. After one round, a harder search put some charge over 0.1 eV lower in r²SCAN in 18 of 70 random defects, by 0.55 eV on average (19% of those formation energies) and up to 1.3. After two, a third round did so in 8 of 50 others, by 0.47 eV on average (23% of those formation energies) and up to 1.0. A state with fewer than two unpaired electrons had our DFT code's light search for lower electronic states, and its standard one lowered none of 180 such states. In 139 defects, VASP's r²SCAN levels on the same structures differed by 0.02 eV on average (0.8% of the first layer's HSE06 gap). In 73 cases drawn at random, a wider search from another seed found a passivated form over 0.1 eV lower in r²SCAN for 21, by up to 3.44 eV (74% of its binding energy). In 69 cases, VASP's r²SCAN binding energy on the same structures differed by 0.03 eV on average (0.5%).", "notes": ["The lone interstitial: In HSE06's charge +1 it brings the new bonds N14–Ga59, Al30–O166 and N74–H267. In HSE06's charge −1 it brings the new bonds Al53–H267, Al56–H267 and Ga58–H267.", "Bare: HSE06's charge +1 has opposed spins, and is a broken-symmetry state."], "conventions": "Edges, levels and orbitals count from each functional's own valence edge of Al₀.₂₅Ga₀.₇₅N, where that layer comes nearest to the bare defect, though a lone interstitial inside that layer counts from the edge at its own place. A built-in field makes that edge vary with depth, which moves any energy that changes the charge. A binding energy is what it takes to remove the passivant, and a reaction energy is negative where passivation gives energy off. An energy at an edge or at mid-gap has the Fermi level there in Al₀.₂₅Ga₀.₇₅N, and each defect in its lowest held charge. Atoms keep their numbers in the clean stack, added ones follow those, and z runs across the layers. Each near atom is at its periodic image nearest the defect, so a bond may cross the cell's edge. An IAO charge is an atom's charge in our DFT code's intrinsic atomic orbitals.", "band_edges_eV": {"HSE06": {"Al₀.₂₅Ga₀.₇₅N": {"valence": 0.0, "conduction": 3.72}, "amorphous SiO₂": {"valence": -0.94, "conduction": 6.53}}, "HISS": {"Al₀.₂₅Ga₀.₇₅N": {"valence": 0.0, "conduction": 4.6}, "amorphous SiO₂": {"valence": -1.21, "conduction": 7.33}}, "TASK": {"Al₀.₂₅Ga₀.₇₅N": {"valence": 0.0, "conduction": 3.68}, "amorphous SiO₂": {"valence": -0.84, "conduction": 7.66}}, "r²SCAN": {"Al₀.₂₅Ga₀.₇₅N": {"valence": 0.0, "conduction": 2.9}, "amorphous SiO₂": {"valence": -0.69, "conduction": 5.67}}, "G₀W₀ from HSE06, in the bulk crystal, on HSE06's scale, with no like correction to the defect's levels": {"known_error": "G₀W₀'s edges aren't shown to be better than the hybrids'. It has no vertex terms or vibrations, its gap of Si is 1.41 eV, or 26% over the 1.12 measured at room temperature, and a start from r²SCAN made seven crystals' gaps 6 to 15% narrower.", "Al₀.₂₅Ga₀.₇₅N": {"valence": -0.83, "conduction": 3.65}}}, "binding_energy_eV": {"against 3 free H atoms": {"with both in charge +1": {"HSE06": 14.02, "HISS": 14.1, "r²SCAN": 13.87}, "with both in charge 0": {"HSE06": 14.21, "HISS": 14.29, "r²SCAN": 13.94}, "at the valence edge": {"HSE06": 14.02, "HISS": 14.1, "r²SCAN": 13.87}, "at mid-gap": {"HSE06": 13.93, "HISS": 14.03, "r²SCAN": 13.61}, "at the conduction edge": {"HSE06": 9.89, "HISS": 8.74, "r²SCAN": 10.55}}, "against 3 separate atoms of interstitial H, as found at one place 4.8 Å into the Al₀.₂₅Ga₀.₇₅N": {"at the valence edge, where HSE06 gives that the charge +1": {"HSE06": 3.98, "r²SCAN": 5.46}, "at mid-gap, where HSE06 gives that the charge +1": {"HSE06": 9.48, "r²SCAN": 9.54}, "at the conduction edge, where HSE06 gives that the charge −1": {"HSE06": 6.4, "r²SCAN": 7.51}}}, "reaction_energy_at_mid-gap_eV": {"exchanging atoms with H₂ molecules": {"HSE06": -7.14, "HISS": -7.24, "r²SCAN": -6.6}}, "effect on the gap of Al₀.₂₅Ga₀.₇₅N": {"bare, it has a deep level in the gap; with the passivant, it has a deep level in the gap": ["HSE06", "HISS", "TASK", "r²SCAN"]}, "lowest_held_charges_as_the_Fermi_level_rises_through_that_gap": {"bare": {"HSE06": ["+1", "0", "−1", "−2", "−3"], "HISS": ["+1", "0", "−1", "−2", "−3"], "TASK": ["+1", "0", "−1", "−2", "−3"], "r²SCAN": ["+1", "0", "−1", "−2", "−3"]}, "passivated": {"HSE06": ["+1", "0"], "HISS": ["+1", "0"], "TASK": ["+1", "0"], "r²SCAN": ["+1", "0"]}}, "charge_transition_levels_eV": {"bare": {"+1/0": {"HSE06": 0.89, "HISS": 1.42, "TASK": 0.28, "r²SCAN": 0.27}, "0/−1": {"HSE06": 1.59, "HISS": 2.04, "TASK": 1.03, "r²SCAN": 1.12}, "−1/−2": {"HSE06": 2.16, "HISS": 2.56, "TASK": 1.7, "r²SCAN": 1.68}, "−2/−3": {"HSE06": 3.09, "HISS": 3.65, "TASK": 2.53, "r²SCAN": 2.51}}, "passivated": {"+1/0": {"HSE06": 0.71, "HISS": 1.23, "TASK": 0.1, "r²SCAN": 0.2}}}, "agreement_of_the_functionals": {"spread_of_the_binding_energy_at_mid-gap": "0.42 eV, or 3% of HSE06's binding energy", "all_give_the_reaction_with_the_elements_one_sign": true}, "bare_at_mid-gap_in_HSE06": [{"charge": "−1", "net_spin_moment_mu_B": 2, "atoms": [{"atom": "N133", "bonds_angstrom": {"Ga147": 1.941, "Ga146": 1.954, "Ga149": 1.961}, "bond_angles_degrees": [115.2, 117.3, 119.9], "iao_charge": -0.57, "iao_charge_in_the_clean_stack": -0.86}, {"atom": "N102", "bonds_angstrom": {"Al116": 1.889, "Ga119": 1.928, "Ga87": 1.945}, "bond_angles_degrees": [109.9, 119.6, 119.8], "iao_charge": -0.63, "iao_charge_in_the_clean_stack": -0.91}, {"atom": "N101", "bonds_angstrom": {"Al113": 1.808, "Ga86": 1.866, "Ga115": 1.868}, "bond_angles_degrees": [108.0, 115.9, 116.7], "iao_charge": -0.97, "iao_charge_in_the_clean_stack": -0.91}, {"atom": "N104", "bonds_angstrom": {"Ga108": 1.844, "Ga120": 1.845, "Ga89": 1.858}, "bond_angles_degrees": [108.4, 114.4, 115.5], "iao_charge": -0.91, "iao_charge_in_the_clean_stack": -0.85}], "distances_across_the_defect_angstrom": {"N102–N101": 3.5, "N101–N104": 3.5, "N133–N101": 3.56, "N102–N104": 3.57, "N133–N104": 3.61, "N133–N102": 3.7}, "largest_move_of_a_host_atom_angstrom": {"within 5 Å": 0.35, "beyond": 0.1}, "hirshfeld_spins": {"N133": 0.79, "N102": 0.74}, "hyperfine_couplings_MHz": [{"atom": "N133", "isotope": "N-14", "isotropic": 17.9, "principal_values": [-2.3, -2.2, 58.2]}, {"atom": "N102", "isotope": "N-14", "isotropic": 17.2, "principal_values": [-2.2, -1.8, 55.5]}, {"atom": "Ga147", "isotope": "Ga-69", "isotropic": -51.2, "principal_values": [-53.6, -52.4, -47.8]}, {"atom": "N101", "isotope": "N-14", "isotropic": 3.7, "principal_values": [2.0, 2.2, 6.9]}], "localised_orbitals": [{"eV": 0.75, "spin": "down", "filling": 1.0, "share_on_the_near_atoms": 0.74, "largest_shares": {"N104": 0.34, "N101": 0.22}}, {"eV": 0.77, "spin": "up", "filling": 1.0, "share_on_the_near_atoms": 0.73, "largest_shares": {"N104": 0.32, "N101": 0.27}}, {"eV": 1.1, "spin": "up", "filling": 1.0, "share_on_the_near_atoms": 0.79, "largest_shares": {"N101": 0.36, "N104": 0.31}}, {"eV": 1.29, "spin": "down", "filling": 1.0, "share_on_the_near_atoms": 0.8, "largest_shares": {"N101": 0.4, "N104": 0.28}}, {"eV": 2.63, "spin": "down", "filling": 0.0, "share_on_the_near_atoms": 0.83, "largest_shares": {"N102": 0.61}}, {"eV": 3.25, "spin": "down", "filling": 0.0, "share_on_the_near_atoms": 0.84, "largest_shares": {"N133": 0.67}}], "included_correction_for_periodic_images_eV": 0.11}], "passivated_in_HSE06": [{"charge": "+1", "net_spin_moment_mu_B": 1, "atoms": [{"atom": "H267", "bonds_angstrom": {"N102": 1.013}, "iao_charge": 0.26}, {"atom": "H268", "bonds_angstrom": {"N101": 1.014}, "iao_charge": 0.26}, {"atom": "H269", "bonds_angstrom": {"N104": 1.012}, "iao_charge": 0.26}, {"atom": "N133", "bonds_angstrom": {"Ga147": 1.969, "Ga149": 1.978, "Ga146": 1.979}, "bond_angles_degrees": [114.0, 115.8, 118.5], "iao_charge": -0.61, "iao_charge_in_the_clean_stack": -0.86}, {"atom": "N102", "bonds_angstrom": {"H267": 1.013, "Al116": 1.914, "Ga119": 1.963, "Ga87": 1.992}, "bond_angles_degrees": [103.8, 106.8, 107.1, 107.2, 115.5, 115.6], "iao_charge": -0.86, "iao_charge_in_the_clean_stack": -0.91}, {"atom": "N101", "bonds_angstrom": {"H268": 1.014, "Al113": 1.914, "Ga115": 1.969, "Ga86": 1.978}, "bond_angles_degrees": [102.8, 106.8, 107.7, 108.2, 114.7, 115.7], "iao_charge": -0.86, "iao_charge_in_the_clean_stack": -0.91}, {"atom": "N104", "bonds_angstrom": {"H269": 1.012, "Ga108": 1.936, "Ga120": 1.959, "Ga89": 1.966}, "bond_angles_degrees": [104.5, 105.3, 107.6, 109.6, 114.5, 114.9], "iao_charge": -0.81, "iao_charge_in_the_clean_stack": -0.85}], "distances_across_the_defect_angstrom": {"N102–N101": 3.4, "N102–N104": 3.48, "N101–N104": 3.5, "N133–N101": 3.5, "N133–N102": 3.52, "N133–N104": 3.56}, "new_bonds_angstrom": {"N101–H268": 1.01, "N102–H267": 1.01, "N104–H269": 1.01}, "largest_move_of_a_host_atom_angstrom": {"within 5 Å": 0.28, "beyond": 0.06}, "hirshfeld_spins": {"N133": 0.76}, "hyperfine_couplings_MHz": [{"atom": "Ga149", "isotope": "Ga-69", "isotropic": -177.4, "principal_values": [-184.8, -184.3, -163.1]}, {"atom": "H155", "isotope": "H-1", "isotropic": 117.7, "principal_values": [115.3, 116.5, 121.4]}, {"atom": "N133", "isotope": "N-14", "isotropic": 29.7, "principal_values": [-8.8, -8.7, 106.5]}, {"atom": "Ga147", "isotope": "Ga-69", "isotropic": -88.6, "principal_values": [-92.1, -89.8, -84.0]}], "localised_orbitals": [{"eV": 1.82, "spin": "down", "filling": 0.0, "share_on_the_near_atoms": 0.83, "largest_shares": {"N133": 0.64}}], "included_correction_for_periodic_images_eV": 0.14}, {"charge": "0", "net_spin_moment_mu_B": 0, "atoms": [{"atom": "H267", "bonds_angstrom": {"N133": 1.019}, "iao_charge": 0.27}, {"atom": "H268", "bonds_angstrom": {"N102": 1.019}, "iao_charge": 0.28}, {"atom": "H269", "bonds_angstrom": {"N101": 1.019}, "iao_charge": 0.28}, {"atom": "N133", "bonds_angstrom": {"H267": 1.019, "Ga147": 1.964, "Ga146": 1.977, "Ga149": 2.001}, "bond_angles_degrees": [98.1, 107.3, 108.1, 111.8, 113.9, 115.8], "iao_charge": -0.82, "iao_charge_in_the_clean_stack": -0.86}, {"atom": "N102", "bonds_angstrom": {"H268": 1.019, "Al116": 1.911, "Ga119": 1.957, "Ga87": 1.977}, "bond_angles_degrees": [100.3, 100.8, 107.7, 114.6, 115.5, 116.1], "iao_charge": -0.87, "iao_charge_in_the_clean_stack": -0.91}, {"atom": "N101", "bonds_angstrom": {"H269": 1.019, "Al113": 1.909, "Ga86": 1.965, "Ga115": 1.966}, "bond_angles_degrees": [100.7, 101.3, 108.6, 114.7, 114.8, 115.0], "iao_charge": -0.87, "iao_charge_in_the_clean_stack": -0.91}, {"atom": "N104", "bonds_angstrom": {"Ga108": 1.874, "Ga120": 1.888, "Ga89": 1.892}, "bond_angles_degrees": [106.0, 110.9, 111.2], "iao_charge": -0.94, "iao_charge_in_the_clean_stack": -0.85}], "distances_across_the_defect_angstrom": {"N102–N104": 3.33, "N101–N104": 3.34, "N133–N104": 3.36, "N102–N101": 3.38, "N133–N101": 3.46, "N133–N102": 3.47}, "new_bonds_angstrom": {"N101–H269": 1.02, "N102–H268": 1.02, "N133–H267": 1.02}, "largest_move_of_a_host_atom_angstrom": {"within 5 Å": 0.21, "beyond": 0.04}, "localised_orbitals": [{"eV": 0.08, "spin": "both", "filling": 1.0, "share_on_the_near_atoms": 0.68, "largest_shares": {"N104": 0.48}}], "included_correction_for_periodic_images_eV": 0.0, "near_atoms_angstrom": {"H269": [0.03, -0.97, -0.48], "H268": [-0.51, 0.81, -0.52], "H267": [0.35, 0.11, 1.06], "N101": [-0.36, -1.87, -0.75], "N102": [-1.32, 1.37, -0.76], "N133": [0.2, 0.05, 2.07], "N104": [1.91, 0.58, -0.77], "Al113": [-2.09, -2.25, -0.03], "Al116": [-2.99, 0.81, -0.01], "Ga147": [-1.17, 1.37, 2.54], "Ga146": [-0.22, -1.83, 2.52], "Ga119": [-0.72, 3.14, -0.18], "Ga86": [-0.3, -1.74, -2.71], "Ga108": [3.17, -0.7, -0.23], "Ga115": [1.07, -3.08, -0.16], "Ga87": [-1.22, 1.33, -2.74], "Ga120": [2.38, 2.29, -0.11], "Ga89": [1.91, 0.55, -2.66], "N73": [0.13, 0.05, -3.33], "Ga149": [2.05, 0.56, 2.65], "N123": [3.26, -0.71, 1.71], "N105": [1.06, 3.57, -0.79], "N135": [2.45, 2.38, 1.91]}}], "hydrogen's_vibrations_in_r²SCAN": {"charge": "0", "stretches_with_only_that_bond's_atoms_moving_per_cm": [{"bond": "N101–H269", "length_angstrom": 1.021, "with_H": {"harmonic": 3397, "anharmonic_fundamental": 3227}, "with_D": {"harmonic": 2483, "anharmonic_fundamental": 2391}}], "harmonic_modes_of_its_H_with_all_other_atoms_held_per_cm": [825, 867, 881, 999, 1019, 1035, 3278, 3280, 3316], "their_zero_point_energy_eV": {"H": 0.961, "D": 0.68}}, "higher_forms_with_the_passivant": {"charge +1": {"r²SCAN": [{"eV_higher": 0.06, "net_spin_moment_mu_B": 1, "new_bonds_angstrom": {"N101–H268": 1.02, "N104–H269": 1.02, "N133–H267": 1.02}}, {"eV_higher": 0.09, "net_spin_moment_mu_B": 1, "new_bonds_angstrom": {"N101–H269": 1.02, "N102–H268": 1.02, "N133–H267": 1.02}}, {"eV_higher": 0.29, "net_spin_moment_mu_B": 1, "new_bonds_angstrom": {"N101–H268": 1.02, "N104–H267": 1.02, "N133–H269": 1.03}}, {"eV_higher": 1.26, "net_spin_moment_mu_B": 1, "new_bonds_angstrom": {"N101–H269": 1.02, "N102–H268": 1.02, "N123–H267": 1.01, "Ga149–O241": 2.06}, "broken_bonds_angstrom": {"N123–Ga149": 3.3, "Ga150–O243": 2.61}}, {"eV_higher": 2.83, "net_spin_moment_mu_B": 1, "new_bonds_angstrom": {"N73–H269": 1.03, "N101–H267": 1.03, "N133–H268": 1.03}}, {"eV_higher": 3.58, "net_spin_moment_mu_B": 1, "new_bonds_angstrom": {"N73–H268": 1.05, "N133–H267": 1.03, "N134–H269": 1.01, "Ga139–O151": 1.94}, "broken_bonds_angstrom": {"N134–Ga139": 3.12, "Ga137–O151": 2.84}}]}, "charge 0": {"r²SCAN": [{"eV_higher": 0.04, "net_spin_moment_mu_B": 0, "new_bonds_angstrom": {"N101–H268": 1.02, "N104–H269": 1.02, "N133–H267": 1.02}}, {"eV_higher": 0.36, "net_spin_moment_mu_B": 0, "new_bonds_angstrom": {"N101–H268": 1.02, "N102–H267": 1.02, "N104–H269": 1.02}}, {"eV_higher": 1.64, "net_spin_moment_mu_B": 0, "new_bonds_angstrom": {"N101–H269": 1.03, "N102–H268": 1.02, "N123–H267": 1.02, "Ga149–O241": 2.09}, "broken_bonds_angstrom": {"N123–Ga149": 3.21, "Ga142–O154": 2.57}}, {"eV_higher": 2.46, "net_spin_moment_mu_B": 0, "new_bonds_angstrom": {"N73–H269": 1.02, "Ga86–H269": 1.89, "N104–H267": 1.02, "N133–H268": 1.02}, "broken_bonds_angstrom": {"N73–Ga86": 2.7}}, {"eV_higher": 5.74, "net_spin_moment_mu_B": 0, "new_bonds_angstrom": {"N73–H268": 1.03, "N98–H269": 1.03, "N133–H267": 1.03}}]}}, "charges_tried_and_not_held_with_the_passivant": {"HSE06": {"+2": "the charge or a change of bonds went elsewhere in the stack"}, "r²SCAN": {"+4": "a hole lay in the stack's own filled states, wholly or in part"}}, "run_times": ["r²SCAN relaxation in our DFT code, 49 runs (265 to 267 atoms): 43 to 1,162 s each on 16 vCPUs (AMD EPYC, AMD EPYC 9755, Intel Xeon, Intel Xeon 6975P-C).", "search of the defect's forms with the learned potential PET-MAD, 6 runs (265 to 268 atoms): 294 to 595 s each on 16 vCPUs (AMD EPYC, Intel Xeon).", "r²SCAN single point with a search for lower states in our DFT code, 6 runs (266 to 267 atoms): 136 to 438 s each on 16 vCPUs (AMD EPYC, Intel Xeon).", "r²SCAN rough single points on the proposed forms in our DFT code, 15 runs (265 to 268 atoms): 43 to 290 s each on 16 vCPUs (AMD EPYC, AMD EPYC 9755, AMD EPYC 9R45, Intel Xeon, Intel Xeon 6975P-C).", "r²SCAN relaxation in our DFT code, 77 runs (265 to 268 atoms): 11 to 53 s each on one H100.", "relaxations with a learned potential, and not DFT, 20 runs (265 to 268 atoms): 4 to 17 s each on one shared H100.", "r²SCAN single point with a search for lower states in our DFT code, 7 runs (265 to 268 atoms): 12 to 42 s each on one H100.", "HSE06 relaxation in our DFT code, 11 runs (265 to 268 atoms): 16 to 47 s each on one H100.", "HSE06 single point with a search for lower states in our DFT code (266 atoms): 35 s on one H200.", "HSE06 single point with a search for lower states in our DFT code, 7 runs (265 to 268 atoms): 38 to 98 s each on one H100.", "HISS single point with a search for lower states in our DFT code, 8 runs (265 to 268 atoms): 55 to 150 s each on one H100.", "TASK single point with a search for lower states in our DFT code, 7 runs (265 to 268 atoms): 13 to 30 s each on one H100.", "TASK single point with a search for lower states in our DFT code (266 atoms): 122 s on 16 vCPUs (AMD EPYC).", "r²SCAN displacements of hydrogen in our DFT code (268 atoms): 1,465 s on 16 vCPUs (AMD EPYC 9755).", "HSE06 relaxation in our DFT code, 4 runs (267 atoms): 410 to 878 s each on 16 vCPUs (AMD EPYC, Intel Xeon).", "HSE06 relaxation in our DFT code, 2 runs (267 atoms): 475 to 839 s each on 32 vCPUs (Intel Xeon).", "HSE06 single point with a search for lower states in our DFT code, 3 runs (267 atoms): 750 to 1,305 s each on 32 vCPUs (AMD EPYC, Intel Xeon)."]}